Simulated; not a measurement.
{"formula": "Ca2Co", "space_group": "I4/mmm", "property": "plasma frequency and Fermi velocity", "method": {"name": "r²SCAN", "program": "The DFT code and BoltzTraP2 26.3.1", "known_error": "In our tests on 28 metals, its plasma frequencies missed the measured ones by 13% in the median and were mostly too high, most of all in the magnets Fe and FeSn, at 1.7 and 2.6 times the measured."}, "notes": ["BoltzTraP2 interpolated the bands from 1937 irreducible k-points. The sums over the Fermi surface are at 300 K, without spin–orbit coupling. The plasma frequency is Drude's, unscreened. All electrons are taken to have one mean free path λ, which isn't calculated. Correlations that make electrons heavier are left out.", "These are the figures of the magnetic order that is given, and can change much with that order.", "The remaining notes are on the crystal's structure and ground state.", "r²SCAN puts the magnetic metals Cr, Fe and Co too low in energy beside many of their compounds, so one that has been made can seem unstable, most of all where that element is among its competing phases.", "r²SCAN can give a metal moments that are too large, or that the real one lacks, and can choose the wrong order."], "caution": "The crystal's structure or ground state is in some doubt; see the notes after the results.", "structure": {"cell": {"a": 3.624, "c": 12.796}, "sites": [["Ca", "4e", 0, 0, 0.372], ["Co", "2a", 0, 0, 0]], "relaxed_in": "r²SCAN", "starting_structure": "a guess, made by putting other elements into a structure that a learned potential had relaxed, and scaling its cell"}, "values": {"plasma_frequency_eV": 1.28, "rms_fermi_velocity_1e5_m_per_s": 1.65, "resistivity_times_mean_free_path_1e-16_ohm_m2": 68.6, "lowest_plasma_frequency_eV": 1.02, "highest_plasma_frequency_eV": 1.4, "resistivity_times_mean_free_path_along_best_axis_1e-16_ohm_m2": 53.8, "resistivity_times_mean_free_path_along_worst_axis_1e-16_ohm_m2": 154}, "ground_state": {"method": "r²SCAN", "program": "dft", "energy_above_hull_meV_per_atom": 260, "magnetic_order": "antiferromagnetic"}, "notes_on_the_results": {"notes": ["The plasma frequency is 1.40 eV in the ab plane and 1.02 along c, with a root mean square of 1.28. On their own k-mesh, these sums have 0.65 states per eV and atom at the Fermi level.", "The resistivity times λ is 53.8 × 10⁻¹⁶ Ω m² in the ab plane and 154 along c, with a harmonic mean of 68.6.", "The remaining notes are on the crystal's structure and ground state.", "Another structure of this formula, one from OQMD in space group C2/m, lies 155 meV per atom below the crystal."]}, "run_times": {"this_property": ["r²SCAN single point with band energies, 10 runs (6 atoms, 512 k-points, spin-polarised): from 10 s (bands at 60 k-points) to 42 s (bands at 300 k-points) on 16 vCPUs, summing to 3.3 min.", "BoltzTraP2, band interpolation and Boltzmann transport, 5 runs (6 atoms, 10 bands): from 4 s (60 irreducible k-points) to 31 s (1,937 irreducible k-points) on 4 vCPUs (AMD EPYC), summing to 51 s.", "Together these used 57 vCPU-minutes."]}}